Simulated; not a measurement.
{"subject": "Diffusion of one Au adatom on bare TiN(111), ending in Ti", "series": ["Adatoms on bare TiN(111), ending in Ti, in which the adatom changes", "Au adatoms on bare faces of compounds and semiconductors, in which the substrate changes"], "substrate": "The cell has Ti₄₈N₃₆O₁₂ and one adatom, in 10.35 × 10.35 Å at 120°, and is 23.7 Å high. The slab was cut from the bulk crystal, with 7 atomic layers, of which 4 are Ti. The lowest 3 are held at the bulk's places. A held layer of O covers its back. Its lattice constants are r²SCAN+rVV10's. This slab's lowest state is magnetic in r²SCAN+rVV10, and more weakly so in RPBE, which wasn't checked against a measurement. In rev-vdW-DF2 the slab's moments of over 0.3 μB are all parallel. The clean slab was relaxed in each semilocal method, also from one random shake, which found nothing lower by over 0.02 eV.", "method": {"rev-vdW-DF2": "Plane-wave PAW in the DFT code, with a cutoff of 510 eV (the middle of a smooth one), 3 × 3 k-points centred on Γ, Gaussian smearing of 0.15 eV extrapolated to zero, and a dipole correction. Spin is collinear, with a free moment. Each site and saddle is converged to 0.03 eV/Å on DFT's own forces, and each saddle's DFT curvature along its path is negative or nearly zero, unless a doubt says otherwise. Forces had an SCF tolerance of 1e-6 eV an atom, which is looser than the default. Each energy had the default, and the program's search for lower electronic states. In a magnetic slab that search keeps the order of the slab's moments.", "r²SCAN+rVV10": "Converged in the same way in the same cell, with a cutoff of 570 eV. Its points began at rev-vdW-DF2's, and it had no search of its own for other sites or paths.", "RPBE": "Converged in the same way in the same cell, with a cutoff of 510 eV. Its points began at rev-vdW-DF2's, and it had no search of its own for other sites or paths.", "search": "The learned potential PET-MAD-S v1.6.0, corrected to this case's 13 rev-vdW-DF2 points, proposed the structures. From 6 unlike places it found 2 sites and traced 1 path between sites. Exchange with the surface's atoms isn't covered. Every energy here is DFT's, but which sites a saddle joins, and the stability of each point in other directions, rest on that corrected potential.", "left_out": "The energies have no zero-point or thermal part, and no spin–orbit coupling. The cell is neutral, and the surface has no defects but those named."}, "known_errors": ["Against 87 measured barriers on flat faces, mostly of metals, r²SCAN+rVV10's median error is 26% (0.08 eV), more often too high than too low, which misses our mark of 20%. Between cases that share an adatom or a substrate and differ by over 0.1 eV, it has the right order in 169 of 186 pairs, with a mean error of 47% of the mean difference. The measurements have errors too, and those of different laboratories sometimes differ severalfold. Only 9 of them aren't on metals (Ge(001), Si(001), TiO2(110), graphene), and there the median error is 31% (0.09 eV), or 26% in PBEsol.", "Against 26 measured adsorption energies of metal atoms, nearly all on metals, r²SCAN+rVV10's median error is 26% (0.53 eV; always guessing the measured median gives 15%), and it binds too strongly in 21. That misses our mark of 10%.", "A harder search from other starts, begun on another potential, was made for 19 random cases of this sort (4 slower ones, on the less symmetric faces above all, had not ended, and may do worse). It changed 1 of 18 barriers by over 0.03 eV (+0.12 eV), and 3 more had a value in only one of the searches. Rearranged structures are only met by chance, and it met one over 0.1 eV below the usual search's lowest in 4 of those cases. In one its lowest site was 0.1 eV (3%) lower.", "Thicker or wider slabs of this sort weren't tried with an adatom."], "meanings": "An adsorption energy is from the clean slab and the free atom, and is negative where the atom binds. A barrier for hopping is the highest saddle on the lowest route that was found from the adatom's lowest site to a copy of it, less that site's energy. A structure counts as rearranged, and not as a site, if an atom of the slab has left its place, or if the adatom lies over 2 Å below where it would touch the slab from above (by covalent radii).", "doubts": ["Some of these results are doubtful; see the notes after them."], "energies_eV": {"barrier for hopping, in the easiest direction": {"rev-vdW-DF2": 0.141, "r²SCAN+rVV10": 0.138, "RPBE": 0.11}, "adsorption energy": {"rev-vdW-DF2": -4.325, "r²SCAN+rVV10": -4.537, "RPBE": -3.587}}, "agreement_between_methods": ["The barrier for hopping spans 0.031 eV among these 3 methods, or 24% of their mean size.", "The adsorption energy spans 0.950 eV among these 3 methods, or 23% of their mean size.", "They agree on the sign of each energy that more than one of them gives."], "rates_per_second": {"about": "At 25, 100, 250 and 400 °C, for crossing one copy of that saddle from the site that its barrier counts from, by transition-state theory with no tunnelling or recrossing. Every method takes rev-vdW-DF2's prefactors, which treat the adatom alone, on a held slab, as a quantum harmonic oscillator. The prefactors haven't been checked against measurements, and an error of 0.1 eV in a barrier changes a rate 49-fold at 25 °C and 5.6-fold at 400 °C.", "hopping, in the easiest direction": {"prefactor": "1.0e12, 1.0e12, 1.0e12, 1.0e12 (from vibrations of 1.4, 1.4 and 3.2 THz at the site, and 1.9 and 3.3 THz across the saddle)", "note": "The barrier is under 3 kT from 250 °C in RPBE, and from 400 °C in rev-vdW-DF2 and r²SCAN+rVV10. The motion is then no longer by separate hops, and the rate is only a scale.", "rev-vdW-DF2": "4.3e9, 1.3e10, 4.5e10, 9.1e10", "r²SCAN+rVV10": "4.8e9, 1.4e10, 4.9e10, 9.6e10", "RPBE": "1.4e10, 3.4e10, 9.0e10, 1.6e11", "fastest_over_slowest": "3.3, 2.6, 2, 1.7"}}, "routes_in_rev-vdW-DF2": {"barrier for hopping, in the easiest direction": "Routes of this height span the whole plane. On the corrected potential one of them has 2 moves, of 1.7 and 1.7 Å, and advances by (2.6, 1.5) Å."}, "sites_and_saddles_in_rev-vdW-DF2": {"lowest site": {"nearest_neighbours_A": "2 Ti at 2.66, 1 Ti at 2.67", "height_over_the_clean_slab's_outermost_atom_A": 2.01, "most_displaced_atom_of_the_slab": "Ti, by 0.02 Å", "adatom's_Bader_charge_e": -0.86, "adatom's_Hirshfeld_moment_muB_along_the_top_layer's": 0.1, "change_in_the_work_function_eV": -0.14, "atoms_around_the_adatom_A": "Au 0.00 0.00 0.00; Ti 0.87 -1.51 -2.02; Ti 0.87 1.51 -2.01; Ti -1.75 0.00 -2.01; N 1.72 0.00 -3.11; N -0.87 -1.49 -3.11; N -0.87 1.50 -3.11; Ti 3.45 0.00 -2.00; Ti -1.73 -2.99 -2.00; Ti -1.73 2.99 -2.00"}, "saddle of the hop": {"energy_over_the_lowest_site_eV": 0.141, "nearest_neighbours_A": "2 Ti at 2.58", "height_over_the_clean_slab's_outermost_atom_A": 2.05, "most_displaced_atom_of_the_slab": "Ti, by 0.04 Å", "adatom's_Bader_charge_e": -0.84, "adatom's_Hirshfeld_moment_muB_along_the_top_layer's": 0.1, "change_in_the_work_function_eV": -0.13, "adatom's_rough_share_of_the_motion_along_the_path": 0.98, "atoms_around_the_adatom_A": "Au 0.00 0.00 0.00; Ti -0.02 1.52 -2.08; Ti -0.02 -1.52 -2.08; Ti 2.54 0.00 -2.02; N 0.84 0.00 -3.18; Ti -2.61 0.00 -2.03; N -1.75 1.49 -3.16; N -1.75 -1.49 -3.16"}, "other site 1": {"energy_over_the_lowest_site_eV": 0.019, "nearest_neighbours_A": "3 Ti at 2.66", "height_over_the_clean_slab's_outermost_atom_A": 2.02, "most_displaced_atom_of_the_slab": "N, by 0.02 Å", "adatom's_Bader_charge_e": -0.82, "adatom's_Hirshfeld_moment_muB_along_the_top_layer's": 0.11, "change_in_the_work_function_eV": -0.13, "atoms_around_the_adatom_A": "Au 0.00 0.00 0.00; Ti -0.87 1.50 -2.03; Ti 1.73 0.00 -2.03; Ti -0.87 -1.50 -2.02; N 0.00 0.00 -3.16; Ti 1.73 2.99 -2.02; Ti -3.46 0.00 -2.02; Ti 1.73 -3.00 -2.02"}}, "clean_surface": {"work_function_eV": {"rev-vdW-DF2": 4.71, "r²SCAN+rVV10": 4.57, "RPBE": 4.34}, "top_layer's_d_band_centre_from_the_Fermi_level_eV": {"rev-vdW-DF2": {"Ti": 1.06}}, "largest_Hirshfeld_moment_of_an_atom_muB": {"rev-vdW-DF2": 0.62, "r²SCAN+rVV10": 0.79, "RPBE": 0.7}}, "free_atom": {"moment_muB": {"rev-vdW-DF2": 1.0, "r²SCAN+rVV10": 1.0, "RPBE": 1.0}}, "notes_on_the_results": {"doubts": ["For the lowest site, saddle of the hop and other site 1, the program warned in rev-vdW-DF2 that it couldn't confirm the electronic state as the lowest.", "For the saddle of the hop, the program warned in r²SCAN+rVV10 that it couldn't confirm the electronic state as the lowest.", "For the lowest site, saddle of the hop and other site 1, the program warned in RPBE that it couldn't confirm the electronic state as the lowest."]}, "run_times": ["r²SCAN+rVV10 relaxation of a clean slab (96 atoms): 1,383 s on 16 vCPUs (AMD EPYC).", "rev-vdW-DF2 relaxation of a clean slab, 2 runs (96 atoms): 55 to 459 s each on 16 vCPUs (AMD EPYC).", "search for sites and paths on the learned potential PET-MAD-S v1.6.0 (97 atoms): 117 s on 8 vCPUs (AMD EPYC).", "rev-vdW-DF2 single points that steer the search in the DFT code, 3 runs (97 atoms): 105 to 598 s each on 16 vCPUs (AMD EPYC, Intel Xeon).", "search for sites and paths on the learned potential PET-MAD-S v1.6.0, corrected to the DFT points so far, 2 runs (97 atoms): 125 to 196 s each on 8 vCPUs (AMD EPYC, Intel Xeon).", "rev-vdW-DF2 points that settle a minimum, and its search for lower states, in the DFT code, 2 runs (97 atoms): 1,774 to 2,328 s each on 16 vCPUs (Intel Xeon).", "rev-vdW-DF2 points that settle a saddle, and its search for lower states, in the DFT code (97 atoms): 2,297 s on 16 vCPUs (Intel Xeon Platinum 8488C).", "rev-vdW-DF2 single point of a clean slab, with the search for lower states, in the DFT code (96 atoms): 538 s on 16 vCPUs (AMD EPYC).", "rev-vdW-DF2 states of a free atom in the DFT code (1 atoms): 26 s on 8 vCPUs (AMD EPYC).", "rev-vdW-DF2 single points for the adatom's vibrations in the DFT code, 2 runs (97 atoms): 415 to 1,230 s each on 16 vCPUs (Intel Xeon).", "r²SCAN+rVV10 single point of a clean slab, with the search for lower states, in the DFT code (96 atoms): 1,180 s on 16 vCPUs (AMD EPYC).", "r²SCAN+rVV10 states of a free atom in the DFT code (1 atoms): 41 s on 8 vCPUs (AMD EPYC).", "r²SCAN+rVV10 points that settle a minimum, and its search for lower states, in the DFT code, 2 runs (97 atoms): 783 to 1,050 s each on 32 vCPUs (AMD EPYC).", "r²SCAN+rVV10 points that settle a saddle, and its search for lower states, in the DFT code (97 atoms): 1,007 s on 32 vCPUs (AMD EPYC).", "RPBE relaxation of a clean slab, 2 runs (96 atoms): 45 to 466 s each on 16 vCPUs (AMD EPYC).", "RPBE single point of a clean slab, with the search for lower states, in the DFT code (96 atoms): 516 s on 16 vCPUs (AMD EPYC).", "RPBE states of a free atom in the DFT code (1 atoms): 12 s on 8 vCPUs (AMD EPYC).", "RPBE points that settle a minimum, and its search for lower states, in the DFT code, 2 runs (97 atoms): 1,105 to 1,195 s each on 16 vCPUs (AMD EPYC, Intel Xeon 6975P-C).", "RPBE points that settle a saddle, and its search for lower states, in the DFT code (97 atoms): 1,195 s on 16 vCPUs (Intel Xeon 6975P-C)."]}